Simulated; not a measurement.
{"formula": "ZrTiBi", "space_group": "Cmcm", "property": "Bader charges", "method": {"name": "r²SCAN, with Bader's analysis of the density", "program": "our DFT code", "known_error": "In our tests on over 100 crystals, our DFT code's and VASP's mean charges of an element differed by 0.01 e in the median, and by about 0.3 e at most, in perchlorates, where our DFT code's match a calculation with all the electrons."}, "notes": ["A Bader charge is not an oxidation state: in a salt it's usually smaller, and in an alloy it also counts how the atoms share the space.", "Our own script averages the atoms' charges, and gives any maximum of the density on a bond between two like atoms of a non-metal or metalloid to those atoms.", "Electrons between the atoms, as in an electride, count as an atom's unless the density has a maximum there.", "The values leave out spin–orbit coupling.", "The remaining notes are on the crystal's structure and ground state.", "r²SCAN can give a metal moments that are too large, or that the real one lacks, and can choose the wrong order."], "caution": "The crystal's structure or ground state is in some doubt; see the notes after the results.", "values": {"mean_charges_e": {"Zr": 0.71, "Ti": 0.64, "Bi": -1.35}, "mean_basin_volumes_Å3": {"Zr": 19.2, "Ti": 15.4, "Bi": 29.9}}, "structure": {"cell": {"a": 3.819, "b": 14.129, "c": 4.785}, "sites": [["Zr", "4c", 0, 0.076, 0.25], ["Ti", "4c", 0, 0.7411, 0.25], ["Bi", "4c", 0, 0.3966, 0.25]], "relaxed_in": "r²SCAN", "starting_structure": "a calculated one from the Alexandria database"}, "ground_state": {"method": "r²SCAN", "program": "our DFT code", "energy_above_hull_meV_per_atom": 113, "magnetic_order": "ferromagnetic"}, "notes_on_the_results": {"notes": ["The remaining notes are on the crystal's structure and ground state.", "Another structure of this formula, one built by analogy with a form of ZrTiAs, in space group I4/mmm, lies 103 meV per atom below the crystal."]}, "run_times": {"this_property": ["Our DFT code, r²SCAN single point with Bader charges (6 atoms, 960 k-points, spin-polarised): 30 s on 16 vCPUs (AMD EPYC)."]}}